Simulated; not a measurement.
{"formula": "Ag6Au5Sb", "space_group": "C2/m", "property": "optical response and colour of a metal", "method": {"name": "r²SCAN", "program": "dft", "known_error": "In our tests on 21 metals, its reflectance near 633 nm missed the measured one by 4 percentage points in the median, but by 19 to 28 in copper, TiN and AuAl₂, and in an earlier test by 38 in VN."}, "notes": ["The spectrum is that of independent particles, without local fields or spin–orbit coupling. The free electrons' damping isn't calculated, but taken as 0.1 eV. The transitions between bands are smeared by 0.1 eV, and their lifetimes, which would smooth peaks and dips, are left out.", "A reflectance is a flat surface's at normal incidence, and the colour is that of its mirror reflection in daylight. They and ε are means over polarisations. The film is free-standing and has that mean ε, and the sunlight is AM1.5G. The sphere is far smaller than the wavelength, and a value for a range is a mean over photon energy.", "r²SCAN puts the filled d bands of Ag and Au too high, so any transitions from them begin too low, in a true metal by some tenths of an eV.", "The lowest plasmon is taken as the first energy at which ε₁ rises through zero with an ε₂ under 2, or under 5 if that zero is sharp."], "values": {"unscreened_plasma_energy_of_free_electrons_eV": 6.01, "least_unscreened_plasma_energy_over_polarisations_eV": 5.96, "polarisation_of_plasmon_and_onset": "none, as they are those of the mean ε", "lowest_plasmon_eV": null, "interband_onset_eV": null, "reflectance_percent": {"450 nm": 60, "550 nm": 71, "633 nm": 78, "650 nm": 79}, "permittivity_at_633_nm": {"ε1": -16, "ε2": 11}, "interband_ε2": {"0.5 eV": 120, "0.75 eV": 74, "1 eV": 45, "1.25 eV": 28, "1.5 eV": 19, "2 eV": 9.9, "3 eV": 6.9, "5 eV": 4.1}, "plasmonic_quality_−ε1/ε2_at_633_nm": 1.5, "colour_CIELAB": {"L*": 88, "a*": 1, "b*": 10, "C*": 10}, "sunlight_absorbed_by_an_opaque_piece_percent": 23, "daylight_through_a_10_nm_film_percent": 34, "width_of_hyperbolic_range_eV": 0.0, "absorption_of_a_small_sphere_in_water_um2_per_um3": {"400 to 700 nm": 24, "700 to 1350 nm": 2.3}, "mean_interband_ε2_from_800_to_2500_nm": 52}, "structure": {"cell": {"a": 5.119, "b": 8.829, "c": 9.713, "beta": 99.91}, "sites": [["Ag", "4i", 0.2483, 0, 0.7558], ["Ag", "8j", 0.2467, 0.1681, 0.2444], ["Au", "2a", 0, 0, 0], ["Au", "4g", 0, 0.3331, 0], ["Au", "4h", 0, 0.1668, 0.5], ["Sb", "2d", 0, 0.5, 0.5]], "relaxed_in": "r²SCAN", "starting_structure": "a calculated one from the Alexandria database"}, "ground_state": {"method": "r²SCAN", "program": "dft", "energy_above_hull_meV_per_atom": 64, "magnetic_order": "none"}, "notes_on_the_results": {"notes": ["The free electrons' plasma energy is 6.01 eV (6.1 at 20° from a, 6.0 along b and 6.0 at 30° from c). The mean ε₁ first rises through zero at 7.58 eV, but with an ε₂ of 2.9 that is too damped to count as a plasmon. With such a loss a zero counts only if its width is under a fifth of its energy, and this one's width is more than that energy. The mean ε has no plasmon up to 22 eV.", "The mean ε₂ of the transitions between bands is already over 1 at 0.3 eV, the lowest energy that is looked at, so no onset is given.", "At 633 nm, depending on the polarisation, the reflectance runs from 76 to 79%, a contrast of 4 points by the unrounded values.", "The absorption of a small sphere of it in water has no strong, clear peak between 0.5 and 5 eV, but rises to 95 μm² per μm³ by 5 eV. The sphere's plasmon needs ε₁ near −3.5 and a small ε₂.", "From 5.76 eV to 7.84 eV, ε₁ is negative for one polarisation and positive for another. But to count as hyperbolic it has to be larger in size than ε₂ in both, and no such range is 0.05 eV wide. Within that stretch it comes nearest at 6.92 eV, where ε is −0.42 + 3.3i along b and 0.26 + 3.4i perpendicular to the ab plane."]}, "run_times": {"this_property": ["r²SCAN single point with independent-particle optics (12 atoms, 324 k-points, 178 bands, k·p interpolation between the k-points): 1.9 min on 16 vCPUs (Intel Xeon)."]}}